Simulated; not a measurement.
{"formula": "Na5InS4", "space_group": "P2_1/m", "property": "infrared spectrum", "method": {"name": "r²SCAN, from the harmonic vibrations at Γ and the Born charges", "program": "dft", "known_error": "In our tests of r²SCAN on 200 measured infrared and Raman lines of 41 crystals, half of the frequencies were within 1.6% and nine in ten within 7%, soft ones worst, but no intensity was compared with a measurement."}, "notes": ["By symmetry, the optical modes are 16Ag + 11Bg, seen in Raman spectra alone; and 13Au + 17Bu, seen in infrared spectra alone.", "Only a few kinds of bond are examined in naming a mode's motion, so it may also stretch others.", "The lines are at their harmonic, transverse frequencies. Stability away from Γ wasn't calculated. Intensities are areas, averaged over directions and for a mole of the formula as it's written. A relative one has the largest as 100, and is null where symmetry forbids the line. Brackets give the direction of the field that is absorbed. Only the main shares of the kinetic energy are given.", "The remaining notes are on the crystal's structure and ground state.", "The gap in r²SCAN is typically 20 to 30% too narrow, by our tests."], "caution": "Some of these results are doubtful; see the notes after them.", "values": {"infrared_active_lines": 30, "strongest_line_cm-1": 248, "its_intensity_km_per_mol": 381, "total_intensity_km_per_mol": 2302, "highest_polar_longitudinal_frequency_cm-1": 342, "lines": [{"frequency_cm-1": 56, "symmetry": "Bg", "relative_intensity": null, "raman_active": true, "kinetic_energy": "In 38%, S 34%, Na 28%"}, {"frequency_cm-1": 65, "symmetry": "Au (∥ b)", "relative_intensity": 6, "raman_active": false, "kinetic_energy": "Na 79%, S 17%"}, {"frequency_cm-1": 67, "symmetry": "Ag", "relative_intensity": null, "raman_active": true, "kinetic_energy": "In 60%, S 23%, Na 18%", "motion": "shifts InS₄ groups"}, {"frequency_cm-1": 78, "symmetry": "Ag", "relative_intensity": null, "raman_active": true, "kinetic_energy": "In 65%, S 28%", "motion": "shifts InS₄ groups"}, {"frequency_cm-1": 85, "symmetry": "Bu (⊥ b)", "relative_intensity": 26, "raman_active": false, "kinetic_energy": "Na 82%"}, {"frequency_cm-1": 90, "symmetry": "Au (∥ b)", "relative_intensity": 0, "raman_active": false, "kinetic_energy": "Na 73%, In 15%"}, {"frequency_cm-1": 95, "symmetry": "Bg", "relative_intensity": null, "raman_active": true, "kinetic_energy": "Na 65%, In 27%"}, {"frequency_cm-1": 102, "symmetry": "Bu (⊥ b)", "relative_intensity": 3, "raman_active": false, "kinetic_energy": "Na 72%"}, {"frequency_cm-1": 106, "symmetry": "Ag", "relative_intensity": null, "raman_active": true, "kinetic_energy": "Na 54%, S 39%"}, {"frequency_cm-1": 109, "symmetry": "Bu (⊥ b)", "relative_intensity": 12, "raman_active": false, "kinetic_energy": "Na 74%, In 18%"}, {"frequency_cm-1": 109, "symmetry": "Bg", "relative_intensity": null, "raman_active": true, "kinetic_energy": "S 52%, Na 45%"}, {"frequency_cm-1": 111, "symmetry": "Au (∥ b)", "relative_intensity": 7, "raman_active": false, "kinetic_energy": "Na 78%, S 21%"}, {"frequency_cm-1": 112, "symmetry": "Ag", "relative_intensity": null, "raman_active": true, "kinetic_energy": "Na 96%"}, {"frequency_cm-1": 119, "symmetry": "Bu (⊥ b)", "relative_intensity": 13, "raman_active": false, "kinetic_energy": "Na 72%, S 24%"}, {"frequency_cm-1": 119, "symmetry": "Au (∥ b)", "relative_intensity": 0, "raman_active": false, "kinetic_energy": "Na 57%, S 37%"}, {"frequency_cm-1": 123, "symmetry": "Au (∥ b)", "relative_intensity": 2, "raman_active": false, "kinetic_energy": "Na 64%, S 28%"}, {"frequency_cm-1": 128, "symmetry": "Ag", "relative_intensity": null, "raman_active": true, "kinetic_energy": "Na 72%, S 28%"}, {"frequency_cm-1": 131, "symmetry": "Au (∥ b)", "relative_intensity": 6, "raman_active": false, "kinetic_energy": "Na 65%, S 29%"}, {"frequency_cm-1": 133, "symmetry": "Bg", "relative_intensity": null, "raman_active": true, "kinetic_energy": "S 49%, Na 42%"}, {"frequency_cm-1": 137, "symmetry": "Bu (⊥ b)", "relative_intensity": 2, "raman_active": false, "kinetic_energy": "Na 60%, In 23%, S 18%"}, {"frequency_cm-1": 141, "symmetry": "Ag", "relative_intensity": null, "raman_active": true, "kinetic_energy": "S 79%, Na 19%"}, {"frequency_cm-1": 144, "symmetry": "Ag", "relative_intensity": null, "raman_active": true, "kinetic_energy": "Na 83%"}, {"frequency_cm-1": 154, "symmetry": "Bg", "relative_intensity": null, "raman_active": true, "kinetic_energy": "S 59%, Na 38%"}, {"frequency_cm-1": 156, "symmetry": "Au (∥ b)", "relative_intensity": 5, "raman_active": false, "kinetic_energy": "Na 54%, S 43%"}, {"frequency_cm-1": 156, "symmetry": "Bu (⊥ b)", "relative_intensity": 5, "raman_active": false, "kinetic_energy": "Na 66%, S 33%"}, {"frequency_cm-1": 156, "symmetry": "Ag", "relative_intensity": null, "raman_active": true, "kinetic_energy": "Na 89%"}, {"frequency_cm-1": 158, "symmetry": "Bu (⊥ b)", "relative_intensity": 31, "raman_active": false, "kinetic_energy": "S 42%, Na 42%, In 16%"}, {"frequency_cm-1": 163, "symmetry": "Bg", "relative_intensity": null, "raman_active": true, "kinetic_energy": "Na 96%"}, {"frequency_cm-1": 165, "symmetry": "Au (∥ b)", "relative_intensity": 4, "raman_active": false, "kinetic_energy": "Na 86%"}, {"frequency_cm-1": 167, "symmetry": "Bu (⊥ b)", "relative_intensity": 35, "raman_active": false, "kinetic_energy": "Na 89%"}, {"frequency_cm-1": 174, "symmetry": "Bu (⊥ b)", "relative_intensity": 33, "raman_active": false, "kinetic_energy": "S 48%, Na 47%"}, {"frequency_cm-1": 181, "symmetry": "Bg", "relative_intensity": null, "raman_active": true, "kinetic_energy": "S 71%, Na 29%"}, {"frequency_cm-1": 182, "symmetry": "Ag", "relative_intensity": null, "raman_active": true, "kinetic_energy": "S 61%, Na 30%"}, {"frequency_cm-1": 190, "symmetry": "Bu (⊥ b)", "relative_intensity": 8, "raman_active": false, "kinetic_energy": "Na 71%, S 27%"}, {"frequency_cm-1": 197, "symmetry": "Bu (⊥ b)", "relative_intensity": 10, "raman_active": false, "kinetic_energy": "S 55%, Na 44%"}, {"frequency_cm-1": 202, "symmetry": "Au (∥ b)", "relative_intensity": 4, "raman_active": false, "kinetic_energy": "Na 51%, S 45%"}, {"frequency_cm-1": 210, "symmetry": "Au (∥ b)", "relative_intensity": 20, "raman_active": false, "kinetic_energy": "Na 59%, S 41%"}, {"frequency_cm-1": 211, "symmetry": "Ag", "relative_intensity": null, "raman_active": true, "kinetic_energy": "S 50%, Na 49%"}, {"frequency_cm-1": 211, "symmetry": "Bu (⊥ b)", "relative_intensity": 24, "raman_active": false, "kinetic_energy": "Na 83%"}, {"frequency_cm-1": 218, "symmetry": "Bg", "relative_intensity": null, "raman_active": true, "kinetic_energy": "Na 60%, S 40%"}, {"frequency_cm-1": 224, "symmetry": "Ag", "relative_intensity": null, "raman_active": true, "kinetic_energy": "Na 52%, S 41%"}, {"frequency_cm-1": 230, "symmetry": "Ag", "relative_intensity": null, "raman_active": true, "kinetic_energy": "Na 71%, S 27%"}, {"frequency_cm-1": 234, "symmetry": "Bu (⊥ b)", "relative_intensity": 82, "raman_active": false, "kinetic_energy": "Na 62%, S 38%"}, {"frequency_cm-1": 240, "symmetry": "Au (∥ b)", "relative_intensity": 0, "raman_active": false, "kinetic_energy": "S 55%, Na 45%"}, {"frequency_cm-1": 244, "symmetry": "Bg", "relative_intensity": null, "raman_active": true, "kinetic_energy": "Na 55%, S 45%"}, {"frequency_cm-1": 247, "symmetry": "Ag", "relative_intensity": null, "raman_active": true, "kinetic_energy": "Na 51%, S 48%"}, {"frequency_cm-1": 248, "symmetry": "Au (∥ b)", "relative_intensity": 100, "raman_active": false, "kinetic_energy": "Na 53%, S 44%"}, {"frequency_cm-1": 253, "symmetry": "Bu (⊥ b)", "relative_intensity": 25, "raman_active": false, "kinetic_energy": "Na 56%, S 43%"}, {"frequency_cm-1": 257, "symmetry": "Bg", "relative_intensity": null, "raman_active": true, "kinetic_energy": "S 59%, Na 40%"}, {"frequency_cm-1": 273, "symmetry": "Au (∥ b)", "relative_intensity": 51, "raman_active": false, "kinetic_energy": "S 79%, In 17%", "motion": "stretches In–S antisymmetrically"}, {"frequency_cm-1": 284, "symmetry": "Ag", "relative_intensity": null, "raman_active": true, "kinetic_energy": "S 79%, In 18%", "motion": "stretches In–S antisymmetrically"}, {"frequency_cm-1": 287, "symmetry": "Bg", "relative_intensity": null, "raman_active": true, "kinetic_energy": "S 77%, In 20%", "motion": "stretches In–S antisymmetrically"}, {"frequency_cm-1": 292, "symmetry": "Ag", "relative_intensity": null, "raman_active": true, "kinetic_energy": "S 81%", "motion": "stretches In–S antisymmetrically"}, {"frequency_cm-1": 292, "symmetry": "Bu (⊥ b)", "relative_intensity": 30, "raman_active": false, "kinetic_energy": "S 88%", "motion": "stretches In–S"}, {"frequency_cm-1": 304, "symmetry": "Bu (⊥ b)", "relative_intensity": 42, "raman_active": false, "kinetic_energy": "S 79%, In 16%", "motion": "stretches In–S antisymmetrically"}, {"frequency_cm-1": 308, "symmetry": "Ag", "relative_intensity": null, "raman_active": true, "kinetic_energy": "S 95%", "motion": "stretches In–S"}, {"frequency_cm-1": 314, "symmetry": "Bu (⊥ b)", "relative_intensity": 18, "raman_active": false, "kinetic_energy": "S 82%", "motion": "stretches In–S"}]}, "structure": {"cell": {"a": 6.77, "b": 8.768, "c": 7.821, "beta": 91.11}, "sites": [["Na", "2a", 0, 0, 0], ["Na", "2e", 0.0261, 0.25, 0.4726], ["Na", "2e", 0.331, 0.25, 0.8393], ["Na", "4f", 0.3436, 0.5202, 0.335], ["In", "2e", 0.6391, 0.25, 0.1765], ["S", "2e", 0.2714, 0.25, 0.1788], ["S", "2e", 0.7596, 0.25, 0.8798], ["S", "4f", 0.233, 0.5187, 0.6716]], "relaxed_in": "r²SCAN", "starting_structure": "a calculated one from the Materials Project"}, "ground_state": {"method": "r²SCAN", "program": "dft", "energy_above_hull_meV_per_atom": 0, "magnetic_order": "none"}, "notes_on_the_results": {"notes": ["The second strongest line, at 234 cm⁻¹, is 82% as strong as the strongest, so a small error could make them change places.", "The Born charges, as means over directions and each element's atoms, are 1.06 for Na, 2.40 for In and −1.92 for S. A line's dipole needn't follow from the mean Born charges, since their principal values run from 0.80 to 1.32 for Na and from −2.59 to −1.52 for S."]}, "run_times": {"this_property": ["r²SCAN DFPT Γ-point phonons, permittivity and Born charges with their ground state (20 atoms, 36 k-points, further k-points of its own for the field's response): 60 s on 16 vCPUs (AMD EPYC)."]}}